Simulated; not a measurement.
{"formula": "Y2ZnSe4", "space_group": "Fd-3m", "property": "spin–orbit splittings at the band edges", "method": {"name": "r²SCAN with spin–orbit coupling", "program": "dft", "known_error": "In our tests on 11 semiconductors with no atom heavier than tellurium, r²SCAN's split-off energies were typically 5% under the measured ones (in Carrier and Wei, arXiv:cond-mat/0403409), while its gaps are usually too narrow, and its spin splittings have had only one test against measurement (Sakano et al., arXiv:1205.3005)."}, "notes": ["The bands, and so the gap, were made self-consistent with spin–orbit coupling, with no atom moved.", "The crystal has an inversion, which with time reversal keeps every level twofold, so no band's spins are split.", "The remaining notes are on the crystal's structure and ground state.", "A real form can lie above another if it is made at high pressure or temperature. DFT can also misrank two forms, as r²SCAN puts rutile above anatase, and hcp Co above bcc."], "caution": "The crystal's structure or ground state is in some doubt; see the notes after the results.", "values": {"r²SCAN_gap_without_the_coupling_eV": 0.64, "r²SCAN_gap_with_the_coupling_eV": 0.51, "valence_top_at": "Γ", "conduction_bottom_at": "Γ", "valence_split_off_energy_eV": 0.41, "valence_spin_splitting_meV": 0, "valence_spin_splitting_coefficient_α_eV_Å": 0, "conduction_spin_splitting_meV": 0, "conduction_spin_splitting_coefficient_α_eV_Å": 0}, "structure": {"origin_choice": 2, "cell": {"a": 11.412}, "sites": [["Y", "16c", 0, 0, 0], ["Zn", "8b", 0.375, 0.375, 0.375], ["Se", "32e", 0.2492, 0.2492, 0.2492]], "relaxed_in": "r²SCAN+rVV10", "starting_structure": "a calculated one from the Materials Project"}, "ground_state": {"method": "r²SCAN+rVV10", "program": "dft", "energy_above_hull_meV_per_atom": 47, "magnetic_order": "none"}, "notes_on_the_results": {"notes": ["Without the coupling, the valence edge at Γ is a threefold level. With it, the edge there is fourfold, counting spins, and a twofold level lies 405 meV lower, which is the split-off energy.", "Without the coupling, the conduction edge isn't a threefold level that lies clear of the other bands, so it gets no split-off energy.", "The remaining notes are on the crystal's structure and ground state.", "Another structure of this formula, one built by analogy with a form of Y₂ZnS₄, in space group Pnma, lies 24 meV per atom below the crystal.", "At its size, the gap in r²SCAN+rVV10 is typically 20 to 40% too narrow, by our tests, and can be under half the real one."]}, "run_times": {"this_property": ["r²SCAN single point, 2 runs (14 atoms): 7 s (3×3×3 k-mesh) and 12 s (5×5×5 k-mesh) on 4 vCPUs (AMD EPYC).", "r²SCAN single point with band energies, 2 runs (14 atoms, 4×4×4 k-mesh): 11 s (bands at 2 k-points) and 21 s (bands at 32 k-points) on 4 vCPUs (AMD EPYC).", "r²SCAN+SOC single point with band energies (14 atoms, 4×4×4 k-mesh, with a search for the band edges over many further k-points): 11 s on 16 vCPUs (AMD EPYC).", "Together these used 6.3 vCPU-minutes."]}}